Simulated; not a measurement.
{"formula": "MgIr2Sn", "space_group": "Fm-3m", "property": "Mössbauer parameters", "of": {"nucleus": "193Ir"}, "method": {"name": "r²SCAN", "program": "dft", "known_error": "In our tests its isomer shifts missed 7 measured ones by 0.12 mm/s on average, of a range of 2.5, but none was in an alloy."}, "notes": ["The parameters are for atoms at rest. They are calculated with harder PAW data than usual. Velocities are for the γ ray of 73 keV.", "The isomer shift is against Ir metal, from the density at the nucleus by a straight line that is fitted to the measured shifts of 7 sites. So few sites make the known error itself unsure, and five of them are complex ions, which we calculated in salts of our own choice.", "The values leave out spin–orbit coupling."], "structure": {"cell": {"a": 6.308}, "sites": [["Mg", "4a", 0, 0, 0], ["Ir", "8c", 0.25, 0.25, 0.25], ["Sn", "4b", 0.5, 0.5, 0.5]], "relaxed_in": "r²SCAN", "starting_structure": "a calculated one from the Open Quantum Materials Database"}, "values": {"sites": {"Ir": {"isomer_shift_mm_per_s": -1.26, "quadrupole_splitting_mm_per_s": 0}}}, "ground_state": {"method": "r²SCAN", "program": "dft", "energy_above_hull_meV_per_atom": 18, "magnetic_order": "none"}, "notes_on_the_results": {"notes": ["By Löwdin's projections, Ir's d orbitals hold 8.41 electrons. These counts move charge from anions to cations, so they compare only between sites with like neighbours, and to about 0.03 electron.", "The remaining notes are on the crystal's structure and ground state.", "Spin–orbit coupling takes the ground state's density of states at the Fermi level from 0.41 to 0.27 per eV per atom."]}, "run_times": {"this_property": ["r²SCAN single point with electric field gradients, 2 runs (4 atoms, 800 eV cutoff): 25 s (18×18×18 k-mesh) and 47 s (25×25×25 k-mesh) on 4 vCPUs (AMD EPYC).", "r²SCAN single point (4 atoms, 15×15×15 k-mesh): 8 s on 4 vCPUs (AMD EPYC).", "Together these used 5.3 vCPU-minutes."]}}